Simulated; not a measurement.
{"formula": "MgMn2(PO4)2", "space_group": "P1", "property": "Bader charges", "method": {"name": "r²SCAN+U (U = 1.7 eV on Mn), with Bader's analysis of the density", "program": "our DFT code", "known_error": "In our tests on over 100 crystals, our DFT code's and VASP's mean charges of an element differed by 0.01 e in the median, and by about 0.3 e at most, in perchlorates, where our DFT code's match a calculation with all the electrons."}, "notes": ["Sites are numbered by element in the order of the structure's list, and are given only where an element's atoms differ by 0.05 e or more.", "A Bader charge is not an oxidation state: in a salt it's usually smaller, and in an alloy it also counts how the atoms share the space.", "Our own script averages the atoms' charges, and gives any maximum of the density on a bond between two like atoms of a non-metal or metalloid to those atoms.", "The remaining notes are on the crystal's structure and ground state.", "In our tests on oxides of divalent Mn or Ni, the gap in r²SCAN with a U was mostly too narrow, by up to 1.8 eV.", "r²SCAN+U can choose the wrong magnetic order, or give one to a crystal that really has none."], "caution": "The crystal's structure or ground state is in some doubt; see the notes after the results.", "structure": {"cell": {"a": 5.113, "b": 4.903, "c": 7.689, "alpha": 83.9, "beta": 81.21, "gamma": 59.88}, "sites": [["Mg", "1a", 0, 0, 0], ["Mn", "1a", 0.3492, 0.3892, 0.3458], ["Mn", "1a", 0.6264, 0.6882, 0.657], ["P", "1a", 0.4183, 0.2731, 0.9305], ["P", "1a", 1.0076, 1.0091, 0.436], ["O", "1a", 0.1227, 0.8998, 0.2447], ["O", "1a", 0.1146, 0.5754, 0.9393], ["O", "1a", 0.2449, 0.7429, 0.5455], ["O", "1a", 0.3721, 0.011, 0.8695], ["O", "1a", 0.5464, 0.174, 0.1119], ["O", "1a", 0.6935, 0.032, 0.4899], ["O", "1a", 0.6863, 0.2899, 0.8147], ["O", "1a", 0.9773, 0.3335, 0.4557]], "relaxed_in": "r²SCAN+U (U = 1.7 eV on Mn)", "starting_structure": "a calculated one from the Materials Project"}, "values": {"mean_charges_e": {"Mg": 1.78, "Mn": 1.59, "P": 3.87, "O": -1.59}, "charges_of_unlike_sites_e": {"O1": -1.6, "O2": -1.62, "O3": -1.56, "O4": -1.6, "O5": -1.59, "O6": -1.56, "O7": -1.59, "O8": -1.57}, "mean_basin_volumes_Å3": {"Mg": 5.1, "Mn": 11.7, "P": 2.8, "O": 16.1}}, "ground_state": {"method": "r²SCAN+U", "program": "our DFT code", "energy_above_hull_meV_per_atom": 36, "magnetic_order": "ferrimagnetic"}, "notes_on_the_results": {"notes": ["The remaining notes are on the crystal's structure and ground state.", "The crystal's relaxation moved far from the starting structure."]}, "run_times": {"this_property": ["Our DFT code, r²SCAN+U single point with Bader charges (13 atoms, 288 k-points, spin-polarised): 45 s on 16 vCPUs (AMD EPYC)."]}}